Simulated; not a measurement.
{"formula": "MgBeTe2", "space_group": "P-4m2", "property": "Seebeck coefficient against doping and temperature", "of": {"carriers": "electrons"}, "method": {"name": "Boltzmann equation at a constant relaxation time, on HSE06's bands with spin–orbit coupling, as our own script fitted them to its levels and r²SCAN's", "program": "The DFT code and BoltzTraP2 26.3.1", "known_error": "In our only tests with gaps over 1 eV in r²SCAN, on three oxides and TiCoSb, whose gaps reach 2.2 eV, it fell short of all 14 measured coefficients, typically by a third."}, "notes": ["BoltzTraP2 interpolated the bands from 213 k-points that symmetry leaves distinct, and misses further points near the edges by about 1 meV.", "Each mass is that of one parabolic band with as many electrons and the same conductivity or Seebeck coefficient.", "The values without an axis are for grains of all orientations side by side.", "While one sign of carrier conducts, the coefficient depends on how the relaxation time changes with energy, and not on its length. The second set of values has scattering in proportion to the density of states, which in doped crystals missed measurements by more, nearly always falling short, and sometimes had the wrong sign.", "Doping only moves the Fermi level in the static crystal's bands, which is crude at 10²¹ per cm³. Phonon drag and polarons are left out, and whether the crystal can be so doped or so heated isn't calculated.", "The remaining notes are on the crystal's structure and ground state.", "The gap in r²SCAN+rVV10 is typically 20 to 30% too narrow, by our tests.", "With spin–orbit coupling a gap in r²SCAN+rVV10 is usually too narrow, so it needn't be nearer the real one than the gap without."], "caution": "Some of these results are doubtful; see the notes after them.", "values": {"net_doping_per_cm3": [1e+18, 1e+19, 1e+20, 1e+21], "seebeck_coefficient_microvolt_per_K": {"300 K": [-512, -320, -148, -40], "600 K": [-613, -416, -226, -83], "900 K": [-673, -475, -281, -123]}, "seebeck_coefficient_with_scattering_by_density_of_states_microvolt_per_K": {"300 K": [-396, -214, -102, -20], "600 K": [-538, -344, -172, -43], "900 K": [-605, -408, -221, -68]}, "seebeck_coefficient_by_axis_microvolt_per_K": {"a": {"300 K": [-498, -308, -145, -43], "600 K": [-612, -415, -227, -87], "900 K": [-676, -478, -286, -129]}, "c": {"300 K": [-542, -344, -152, -35], "600 K": [-617, -419, -224, -74], "900 K": [-666, -468, -273, -110]}}, "conductivity_over_relaxation_time_1e18_per_ohm_m_s": {"300 K": [0.055, 0.55, 5.2, 48], "600 K": [0.051, 0.51, 5.0, 48], "900 K": [0.05, 0.5, 5.0, 48]}, "conductivity_over_relaxation_time_by_axis_1e18_per_ohm_m_s": {"a": {"300 K": [0.057, 0.55, 4.9, 47], "600 K": [0.05, 0.49, 4.8, 48], "900 K": [0.048, 0.48, 4.8, 49]}, "c": {"300 K": [0.053, 0.54, 5.8, 49], "600 K": [0.055, 0.55, 5.5, 49], "900 K": [0.053, 0.53, 5.3, 48]}}, "fermi_level_above_the_conduction_band_bottom_eV": {"300 K": [-0.07, -0.01, 0.07, 0.29], "600 K": [-0.22, -0.1, 0.03, 0.28], "900 K": [-0.39, -0.21, -0.02, 0.26]}, "conductivity_mass_in_electron_masses": {"300 K": [0.51, 0.52, 0.54, 0.59], "600 K": [0.55, 0.55, 0.56, 0.59], "900 K": [0.56, 0.56, 0.57, 0.58]}, "seebeck_mass_in_electron_masses": {"300 K": [1.2, 1.2, 1.3, 1.3], "600 K": [1.3, 1.3, 1.3, 1.4], "900 K": [1.3, 1.3, 1.4, 1.5]}, "highest_power_factor_over_relaxation_time_1e10_W_per_m_K2_s": {"300 K": 11, "600 K": 33, "900 K": 72}, "doping_at_that_power_factor_per_cm3": {"300 K": 1e+20, "600 K": 1e+21, "900 K": 1e+21}, "seebeck_coefficient_at_that_power_factor_microvolt_per_K": {"300 K": -135, "600 K": -83, "900 K": -123}, "with_a_coefficient_of_at_least_100_microvolt_per_K": {"highest_power_factor_over_relaxation_time_1e10_W_per_m_K2_s": {"600 K": 32}, "doping_at_that_power_factor_per_cm3": {"600 K": 7e+20}, "seebeck_coefficient_at_that_power_factor_microvolt_per_K": {"600 K": -100}}, "gap_of_these_bands_eV": 2.63}, "structure": {"cell": {"a": 4.203, "c": 6.247}, "sites": [["Mg", "1a", 0, 0, 0], ["Be", "1c", 0.5, 0.5, 0.5], ["Te", "2g", 0, 0.5, 0.2847]], "relaxed_in": "r²SCAN+rVV10", "starting_structure": "a calculated one from the Alexandria database"}, "ground_state": {"method": "r²SCAN+rVV10", "program": "dft", "energy_above_hull_meV_per_atom": 69, "magnetic_order": "none"}, "notes_on_the_results": {"notes": ["The bands are r²SCAN's, corrected by a fit to HSE06's own levels at 60 k-points. Near the edges the fit misses a point that is left out of it by about 2 meV, on average.", "The bands have a gap of 2.63 eV, against a gap of 2.34 eV in r²SCAN with spin–orbit coupling.", "Within 0.3 eV of their bottom, the conduction bands have minima at Γ (one valley), at a point near k = (0.45, 0.45, 0) (4 valleys, 0.04 eV higher) and at M (one valley, 0.06 eV higher). Here k is in the reciprocal axes of the conventional cell. Valleys with a barrier of under 15 meV between them count as one.", "The highest power factor is sought among the dopings of 10¹⁷ to 10²¹ per cm³ that give the coefficient the carriers' own sign, and leave the Fermi level within 0.5 eV of the gap. At 600 and 900 K it is still rising at one of those limits. At 600 K its coefficient is under 100 μV/K in size, so the carriers' own conduction of heat would leave a poor thermoelectric."]}, "run_times": {"this_property": ["r²SCAN single point, 2 runs (4 atoms): 8 s (96 k-points) and 12 s (384 k-points) on 4 vCPUs (AMD EPYC).", "r²SCAN single point with band energies, 2 runs (4 atoms, 96 k-points): 6 s (bands at 23 k-points) and 13 s (bands at 78 k-points) on 4 vCPUs (AMD EPYC).", "r²SCAN+SOC single point with band energies, 2 runs (4 atoms, 96 k-points): 15 s (bands at 12 k-points) and 29 s (bands at 50 k-points) on 4 vCPUs (Intel Xeon).", "r²SCAN+SOC single point with band energies, 2 runs (4 atoms, 96 k-points): 12 s (bands at 136 k-points) and 13 s (bands at 78 k-points) on 16 vCPUs (Intel Xeon).", "Gaussian-process model of a hybrid's correction to the bands, 3 runs: 1 to 2 s each on 4 vCPUs (AMD EPYC), summing to 5 s.", "HSE06+SOC single point with band energies, 2 runs (4 atoms, 75 k-points, light settings): 39 s (bands at 28 k-points) and 69 s (bands at 20 k-points) on 16 vCPUs.", "BoltzTraP2, band interpolation and Boltzmann transport (4 atoms, 14 bands, 213 irreducible k-points): 6 s on 4 vCPUs (AMD EPYC).", "BoltzTraP2, band interpolation and search for valleys (4 atoms, 14 bands, 213 irreducible k-points): 3 s on 4 vCPUs (AMD EPYC).", "Together these used 42 vCPU-minutes."]}}